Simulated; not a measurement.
{"formula": "Sr3MoN4", "space_group": "Pmn2_1", "property": "orbital make-up of the electronic states", "method": {"name": "r²SCAN, with Löwdin's projections of the states", "program": "our DFT code", "known_error": "In our tests on 61 crystals, our DFT code and VASP agreed within 0.05 eV on a centre and 1 point on a share nine times in ten, but another choice of orbitals often changes a share by 10 to 60% of itself, and typically moves a centre by 0.1 eV, or by 0.3 for an early metal's d and 0.7 for a metal's p."}, "notes": ["Our DFT code projects the states on free atoms' orbitals, made orthogonal by Löwdin's method, and our own script averages over energy, so counts and shares are approximate.", "A shell's centre is the mean energy of the middle 80% of its filled states, over all its element's atoms, and its marks are the means around their 10% and 90% points. Its count includes its share of the bonds, so a formally empty shell has one too.", "What a shell has below the lowest energy that is counted, as in the 2s bands of N, O and F, is left out, so its count can be short.", "Energies are from the valence-band top, and states are counted down to −12 eV. A shell may have gaps between its marks, so its centre is a mean and needn't be a level. Weight in a distant band can pull a mark far out, and the centre too.", "The shares of the highest filled and the lowest empty state are means over any states that are degenerate with them. Those within 0.3 eV can differ, since a flatter band nearby can outweigh that state.", "The rest of the states lies in shells that aren't named, such as most elements' outer s, or in no orbital, as between the atoms. At the lowest empty state it is so large that the named shells are a poor description. Most metals' empty p shells aren't projected on, so their neighbours' counts and shares take in part of that weight.", "The empty d shell of Sr is projected on for the shares, and not for the counts.", "The d shell of Sr is wide enough to take in part of the neighbours' states, so its weight in the filled states can be too high.", "The remaining notes are on the crystal's structure and ground state.", "The gap in r²SCAN is typically 20 to 30% too narrow, by our tests."], "caution": "The crystal's structure or ground state is in some doubt; see the notes after the results.", "values": {"filled_shells": {"Mo 4d": {"electrons_per_atom": 3.8, "centre_eV": -3.09, "lower_mark_eV": -3.4, "upper_mark_eV": -2.8}, "N 2p": {"electrons_per_atom": 4.4, "centre_eV": -1.6, "lower_mark_eV": -3.2, "upper_mark_eV": -0.3}}, "shares_within_0.3_eV_of_the_valence_band_top_percent": {"N 2p": 88, "Sr 4d": 8, "the rest": 3}, "shares_within_0.3_eV_of_the_conduction_band_bottom_percent": {"Sr 4d": 36, "Mo 4d": 20, "N 2p": 8, "the rest": 36}, "shares_of_the_highest_filled_state_percent": {"N 2p": 92, "Sr 4d": 3, "the rest": 5}, "shares_of_the_lowest_empty_state_percent": {"Sr 4d": 24, "Mo 4d": 10, "N 2p": 6, "the rest": 60}}, "structure": {"cell": {"a": 7.936, "b": 6.904, "c": 5.628}, "sites": [["Sr", "2a", 0, 0.1429, 0], ["Sr", "4b", 0.243, 0.3257, 0.4991], ["Mo", "2a", 0, 0.8208, 0.4624], ["N", "2a", 0, 0.0871, 0.5393], ["N", "2a", 0, 0.8157, 0.1368], ["N", "4b", 0.2021, 0.6922, 0.5465]], "relaxed_in": "r²SCAN", "starting_structure": "a calculated one from the Alexandria database"}, "ground_state": {"method": "r²SCAN", "program": "our DFT code", "energy_above_hull_meV_per_atom": 59, "magnetic_order": "none"}, "notes_on_the_results": {"notes": ["The remaining notes are on the crystal's structure and ground state.", "The crystal lies 59 meV per atom above another structure of this formula, a measured one (COD 8101306) in space group C2/c."]}, "run_times": {"this_property": ["Our DFT code, r²SCAN single point with density of states, 2 runs (16 atoms, 80 k-points, 560-point k-mesh for the density of states): 43 to 52 s each on 16 vCPUs (AMD EPYC).", "Of these, the runs added for the analysis of the shells (methods run: r²SCAN) used 14 vCPU-minutes.", "Of these, the runs added for the analysis of the band edges (methods run: r²SCAN) used 11 vCPU-minutes.", "A calculation may also rest on runs that weren't added for it."]}}